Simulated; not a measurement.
{"formula": "Bi3GaS6", "space_group": "Cmc2_1", "property": "point defect", "of": {"defect": "Si on Ga's site"}, "method": {"name": "r²SCAN+rVV10 supercell at one k-point, searched from several starting structures in PBEsol, corrected for its size, and set against HSE06's band edges", "program": "VASP 6.6.1, with our DFT code for the band edges and the permittivity, and pydefect 0.10.1 for the correction"}, "notes": ["Charges from +1 to −1 were calculated, in a supercell of 60 atoms whose images lie 10.9 Å apart. There, at one mean-value k-point, away from Γ, VASP relaxed twelve defect structures with PBEsol, and then, with r²SCAN+rVV10, the best at each charge that the defect held. A relaxation stops, often at its first step in the second functional, once it is predicted to gain under 4 meV more in the first or 8 meV in the second, and that gain is counted. One that runs out of steps may have up to 50 meV left. The size correction (after Kumagai and Oba) uses a static permittivity of 40 to 90 by axis.", "Only the nearest neighbours are listed, so longer bonds may be left out.", "The remaining notes are on the crystal's structure and ground state.", "Without spin–orbit coupling, the gap in r²SCAN+rVV10 of a compound of Pb, Bi or Po can be far wider than the real one, as it is in PbTe and Bi₂Te₃.", "With spin–orbit coupling a gap in r²SCAN+rVV10 is usually too narrow, so it needn't be nearer the real one than the gap without."], "caution": "Some of these results are doubtful; see the notes after them.", "structure": {"cell": {"a": 10.984, "b": 13.597, "c": 6.538}, "sites": [["Bi", "4a", 0, 0.1019, 0], ["Bi", "8b", 0.1861, 0.3959, 0.0706], ["Ga", "4a", 0, 0.3022, 0.6146], ["S", "4a", 0, 0.2798, 0.2744], ["S", "4a", 0, 0.4553, 0.7572], ["S", "8b", 0.1608, 0.028, 0.2877], ["S", "8b", 0.1639, 0.2353, 0.7826]], "relaxed_in": "r²SCAN+rVV10", "starting_structure": "a calculated one from the Alexandria database"}, "values": {"host_band_gap_eV": 2.14, "stable_charges": [1, 0], "transition_levels": [{"charges": "+1/0", "above_valence_band_eV": 2.14, "below_conduction_band_eV": 0.0, "kind": "shallow donor"}], "formation_energy_with_fermi_level_at_valence_band_top_eV": {"+1": -1.4, "0": 0.74, "-1": 2.97}, "formation_energy_with_fermi_level_in_mid_gap_eV": -0.33, "growth_for_these_energies": {"favours_the_defect": "most", "chemical_potentials_from_elements_at_0_K_eV": {"Si": -1.5, "Ga": -1.47}, "in_equilibrium_with": ["the phases into which the crystal would decompose, in its place", "solid Bi₂S₃ from the Materials Project", "solid Ga₂S₃ from the Materials Project", "solid SiS₂ from the Materials Project", "solid BiGa₂S₄ from the Materials Project"]}}, "ground_state": {"method": "r²SCAN+rVV10", "program": "our DFT code", "energy_above_hull_meV_per_atom": 34, "magnetic_order": "none"}, "notes_on_the_results": {"notes": ["Aligned by the mean electrostatic potential, HSE06's valence-band top lies 0.29 eV below r²SCAN+rVV10's, and its conduction-band bottom 0.14 eV above r²SCAN+rVV10's, whose gap is 1.71 eV with the supercell's settings. These values leave out spin–orbit coupling, which narrows the ground state's gap by 0.51 eV. Unless it is said below, a deep level stays put while those edges move, so its depth changes by that edge's shift.", "The level (+1/0) is shallow: no deeper state of its electron was found by a search that began in PBEsol, and a hydrogen-like model with a calculated band mass of 0.39 free-electron masses binds it by under 0.01 eV. No negative state was found to be stable in the gap (though the crossing (+1/−1) lies only 0.04 eV inside the conduction band).", "At a charge of +1, it has 4 S at 2.10 to 2.16 Å, where Ga had 4 S at 2.24 to 2.30 Å.", "At a charge of −1 it or the atoms near it can rearrange, but the best such structure that was found misses being stable by 0.09 eV where it comes nearest: it has 3 S at 2.15 Å, where Ga had 4 S at 2.24 to 2.30 Å (of which 1 S is now 3.61 Å away), and lies 1.2 Å off the site.", "These energies put the crystal 34 meV per atom above its competing phases of other formulas, so it is taken as level with them, which narrows the chemical potentials' range or fixes them.", "With the Fermi level less than 1.40 eV above the valence-band top its energy is below zero, so it would form until it had pushed the Fermi level back."], "on_the_method": {"known_error": "Twenty donors' levels were 0.15 eV from measured ones on average, but the seven deeper than 0.1 eV were 0.4 off and the worst 1.4; formation energies were 0.5 eV off for Schottky and Frenkel pairs, nearly all in halides, and a like calculation of neutral oxygen vacancies was 0.8 eV off."}}, "run_times": {"this_property": ["Our DFT code, r²SCAN single point, 2 runs (20 atoms): 16 s (24 k-points) and 53 s (90 k-points) on 4 vCPUs (AMD EPYC).", "Our DFT code, r²SCAN single point with band energies, 2 runs (20 atoms, 24 k-points): 20 s (bands at 36 k-points) and 21 s (bands at 50 k-points) on 16 vCPUs (AMD EPYC).", "Our DFT code, r²SCAN single point with band energies (20 atoms, 24 k-points, bands at 7 k-points): 23 s on 4 vCPUs (AMD EPYC).", "Our DFT code, HSE06 single point with band energies (20 atoms, 36 k-points, bands at 6 k-points): 2.6 min on 32 vCPUs (Intel Xeon).", "Our DFT code, r²SCAN single point with band energies (20 atoms, 54 k-points, bands at 4 k-points): 37 s on 4 vCPUs (Intel Xeon).", "Our DFT code, r²SCAN DFPT Γ-point phonons, permittivity and Born charges with their ground state (20 atoms, 36 k-points, further k-points of its own for the field's response): 2.5 min on 16 vCPUs (Intel Xeon).", "Our DFT code, r²SCAN DFPT Γ-point phonons with their ground state (20 atoms, 120 k-points): 8.0 min on 16 vCPUs (Intel Xeon).", "pydefect, finite-size charge corrections, 11 runs: 2 to 3 s each on 4 vCPUs, summing to 25 s.", "Its runs, timed or not, include those on the perfect crystal, and any on an element, but not those behind its hull of competing phases."]}}